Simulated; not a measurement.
{"formula": "RuBrF3", "space_group": "Cmmm", "property": "orbital make-up of the electronic states", "method": {"name": "r²SCAN+rVV10, with Löwdin's projections of the states", "program": "our DFT code", "known_error": "In our tests on 61 crystals, our DFT code and VASP agreed within 0.05 eV on a centre and 1 point on a share nine times in ten, but another choice of orbitals often changes a share by 10 to 60% of itself, and typically moves a centre by 0.1 eV, or by 0.3 for an early metal's d and 0.7 for a metal's p."}, "notes": ["Our DFT code projects the states on free atoms' orbitals, made orthogonal by Löwdin's method, and our own script averages over energy, so counts and shares are approximate.", "A shell's centre is the mean energy of the middle 80% of its filled states, over all its element's atoms, and its marks are the means around their 10% and 90% points. Its count includes its share of the bonds, so a formally empty shell has one too.", "What a shell has below the lowest energy that is counted, as in the 2s bands of N, O and F, is left out, so its count can be short.", "Energies are from the valence-band top, and states are counted down to −12 eV. A shell may have gaps between its marks, so its centre is a mean and needn't be a level. Weight in a distant band can pull a mark far out, and the centre too.", "The shares of the highest filled and the lowest empty state are means over any states that are degenerate with them. Those within 0.3 eV can differ, since a flatter band nearby can outweigh that state.", "The rest of the states lies in shells that aren't named, such as most elements' outer s, or in no orbital, as between the atoms. Most metals' empty p shells aren't projected on, so their neighbours' counts and shares take in part of that weight.", "These states are calculated without spin–orbit coupling, which would split Br 4p.", "The remaining notes are on the crystal's structure and ground state.", "Without a U, the gap in r²SCAN+rVV10 of a compound with moments on an open d shell can be several times too narrow.", "r²SCAN+rVV10 can choose the wrong magnetic order, or give one to a crystal that really has none."], "caution": "The crystal's structure or ground state is in some doubt; see the notes after the results.", "values": {"filled_shells": {"Ru 4d": {"electrons_per_atom": 5.9, "centre_eV": -3.05, "lower_mark_eV": -6.1, "upper_mark_eV": -0.3}, "Br 4p": {"electrons_per_atom": 5.0, "centre_eV": -2.85, "lower_mark_eV": -5.0, "upper_mark_eV": -0.9}, "F 2p": {"electrons_per_atom": 5.5, "centre_eV": -4.03, "lower_mark_eV": -6.0, "upper_mark_eV": -1.9}}, "shares_within_0.3_eV_of_the_valence_band_top_percent": {"Ru 4d": 62, "Br 4p": 19, "F 2p": 18, "the rest": 2}, "shares_within_0.3_eV_of_the_conduction_band_bottom_percent": {"Ru 4d": 71, "F 2p": 23, "Br 4p": 5, "the rest": 2}, "shares_of_the_highest_filled_state_percent": {"Ru 4d": 74, "F 2p": 13, "Br 4p": 11, "the rest": 2}, "shares_of_the_lowest_empty_state_percent": {"Ru 4d": 72, "F 2p": 24, "Br 4p": 2, "the rest": 2}}, "structure": {"cell": {"a": 6.771, "b": 7.187, "c": 6.791}, "sites": [["Ru", "4k", 0, 0, 0.2686], ["Br", "4g", 0.2406, 0, 0], ["F", "4h", 0.1898, 0, 0.5], ["F", "8n", 0, 0.2581, 0.279]], "relaxed_in": "r²SCAN+rVV10", "starting_structure": "a calculated one from the Alexandria database"}, "ground_state": {"method": "r²SCAN+rVV10", "program": "our DFT code", "energy_above_hull_meV_per_atom": 21, "magnetic_order": "antiferromagnetic"}, "notes_on_the_results": {"notes": ["The remaining notes are on the crystal's structure and ground state.", "The crystal's relaxation began in space group C2/m with 10 atoms in the primitive cell, and ended within 0.03 Å of the higher symmetry of space group Cmmm.", "The ground state leaves out spin–orbit coupling, which is strong on Ru, and can change or remove the moments, and with them the order and any gap."]}, "run_times": {"this_property": ["Our DFT code, r²SCAN+rVV10 single point with density of states (10 atoms, 100 k-points, 968-point k-mesh for the density of states, spin-polarised): 64 s on 16 vCPUs (Intel Xeon)."]}}